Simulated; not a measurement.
{"formula": "Sc4RhCu2Ag", "space_group": "R-3m", "property": "electric field gradients and quadrupole couplings", "method": {"name": "r²SCAN", "program": "dft", "known_error": "In our tests on 74 crystals, 83 quadrupole couplings of various elements lay typically 10% from the measured ones, and within 25% four times in five, though small ones can be far off."}, "notes": ["The gradients are for atoms at rest. Vzz is the tensor's principal value of largest size. A coupling is the size of eQVzz/h, for the isotope's tabulated quadrupole moment Q (Stone, IAEA, INDC(NDS)-0833, 2021). A site's number counts its element's sites in the structure's order."], "caution": "Some of these results are doubtful; see the notes after them.", "values": {"sites": {"Sc1": {"Vzz_1e21_V_per_m2": -0.89, "asymmetry": 0.0, "isotope": "45Sc", "quadrupole_coupling_size_MHz": 4.76, "highest_NQR_line_MHz": 1.02}, "Sc2": {"Vzz_1e21_V_per_m2": 0.88, "asymmetry": 0.0, "isotope": "45Sc", "quadrupole_coupling_size_MHz": 4.69, "highest_NQR_line_MHz": 1.01}, "Rh": {"Vzz_1e21_V_per_m2": 2.7, "asymmetry": 0.0}, "Cu": {"Vzz_1e21_V_per_m2": -0.33, "asymmetry": 0.0, "Vzz_axis": "along c (towards a neighbouring Sc)", "isotope": "63Cu", "quadrupole_coupling_size_MHz": 1.75, "highest_NQR_line_MHz": 0.873}, "Ag": {"Vzz_1e21_V_per_m2": -1.41, "asymmetry": 0.0}}}, "structure": {"cell": {"a": 4.637, "c": 22.724}, "sites": [["Sc", "6c", 0, 0, 0.1201], ["Sc", "6c", 0, 0, 0.3711], ["Rh", "3a", 0, 0, 0], ["Cu", "6c", 0, 0, 0.2491], ["Ag", "3b", 0, 0, 0.5]], "relaxed_in": "r²SCAN", "starting_structure": "a calculated one from the Alexandria database"}, "ground_state": {"method": "r²SCAN", "program": "dft", "energy_above_hull_meV_per_atom": 14, "magnetic_order": "none"}, "notes_on_the_results": {"notes": ["By Löwdin's projections, Cu's d orbitals hold 9.70 electrons, and dxy + dx²−y² − (dxz + dyz)/2 − dz² is 0.00, with z along the axis of Vzz. These counts move charge from anions to cations, so they compare only between sites with like neighbours, and to about 0.03 electron. A positive imbalance makes Vzz more positive, but uneven p orbitals, which aren't counted, often outweigh it.", "At Sc1, Sc2, Rh and Ag, a coarser mesh of k-points may change the gradient by up to a quarter, or by 0.04 × 10²¹ V/m² where it is small."]}, "run_times": {"this_property": ["r²SCAN single point with electric field gradients (8 atoms, 2,916 k-points): 8 s on 16 vCPUs (AMD EPYC).", "r²SCAN single point with electric field gradients (8 atoms, 1,372 k-points): 28 s on 4 vCPUs (AMD EPYC).", "r²SCAN single point (8 atoms, 784 k-points): 26 s on 4 vCPUs (AMD EPYC).", "Together these used 5.7 vCPU-minutes."]}}